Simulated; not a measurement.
{"formula": "HfSiO4", "space_group": "I4_1/amd", "property": "large polarons", "method": {"name": "r²SCAN, by Fröhlich's model and Feynman's solution of it, from the band masses, the Born charges and the vibrations at Γ", "program": "dft", "known_error": "In our tests on six simple semiconductors and halides, the electrons' coupling lay within 20% of the value that follows from measurements in five (listed by Devreese, arXiv:cond-mat/0004497) and was half of it in CuCl (whose measured phonon we took from memory), and holes, edges of d or f bands and compounds of Pb, Bi or Po weren't tested."}, "notes": ["Spin–orbit coupling is left out. Where an edge is made of the levels of Hf, other than s levels, it can change that carrier's mass severalfold, and the other values change with the mass.", "Masses are in electron masses, at the polar phonons' energy from each band edge, and α is the Fröhlich coupling. The model leaves out short-range forces, which can trap a carrier whatever its α.", "Here k is in the reciprocal vectors of the cell that is given.", "The remaining notes are on the crystal's structure and ground state.", "The gap in r²SCAN is typically 20 to 30% too narrow, by our tests."], "values": {"electron_frohlich_coupling": null, "electron_polaron_binding_meV": null, "electron_polaron_mass_m_e": null, "hole_frohlich_coupling": 4.21, "hole_polaron_binding_meV": 346, "hole_polaron_mass_m_e": 8.9, "mean_longitudinal_polar_phonon_meV": 77}, "structure": {"origin_choice": 2, "cell": {"a": 6.582, "c": 5.971}, "sites": [["Hf", "4a", 0, 0.75, 0.125], ["Si", "4b", 0, 0.25, 0.375], ["O", "16h", 0, 0.0654, 0.1949]], "relaxed_in": "r²SCAN", "starting_structure": "a measured one from the Crystallography Open Database"}, "ground_state": {"method": "r²SCAN", "program": "dft", "energy_above_hull_meV_per_atom": 0, "magnetic_order": "none"}, "notes_on_the_results": {"notes": ["ε∞ is 3.70 and ε₀ is 11.6, and 1/ε∞ − 1/ε₀, as a mean over directions, is 0.184. The longitudinal polar modes that screen most lie between 42 and 135 meV. One mean stands for them only roughly.", "Electrons, at a point near k = (0.53, 0.43, 0.47): the conductivity mass is 2.5, and α uses ⟨√m⟩² = 3.7. Summed over the polar modes, α is 4.81, and with a mean phonon of 77 meV the length √(ħ/2mω) is 3.7 Å. The polaron is bound by 398 meV, and its mass is 11. With the band's anisotropy, the coupling adds to the polaron's mass, to first order, as α = 5.55 would in a round band. By direction and band, the masses run from about 2.4 to 16 or more, so one mass stands for them only roughly. The polaron's mass is unsure, since at so strong a coupling it rises steeply with any error in α, and the carrier may trap itself. None of these numbers for the electrons counts as a value, since their band is so far from a parabola that the conductivity mass may be far too light.", "Holes, at Γ: the conductivity mass is 2.6, and α uses ⟨√m⟩² = 2.8. Summed over the polar modes, α is 4.21, and with a mean phonon of 77 meV the length √(ħ/2mω) is 4.2 Å. The polaron is bound by 346 meV, and its mass is 8.9. With the band's anisotropy, the coupling adds to the polaron's mass, to first order, as α = 5.06 would in a round band. By direction and band, the masses run from about 1.6 to 7.1 or more, so one mass stands for them only roughly. So heavy a carrier, with so short a length, may really be a small polaron, which this model doesn't describe.", "Each band within 0.12 eV of an edge is calculated out to 0.4 Å⁻¹ from it, and interpolated smoothly between the calculated directions. The conductivity mass is from the carriers' mean squared speed in those bands, by Boltzmann's weights. Their kT is set to two fifths of the phonons' energy, so that a parabolic band's current would be carried at that energy.", "For the coupling and the range of masses, a band is taken as a parabola in each direction, which understates α and the polaron's mass where it flattens further out. Where it doesn't reach the phonons' energy, the parabola is fitted where it comes nearest to that, and is rough. In the coupling, a split-off band counts by its Boltzmann factor at 300 K, or is left out if it's over 0.04 eV away and flat in some direction. A polaron's mass is the conductivity mass times the factor that Feynman's whole solution gives for the ellipsoid that best fits its band."]}, "run_times": {"this_property": ["r²SCAN DFPT Γ-point phonons, permittivity and Born charges with their ground state (12 atoms, 4×4×4 k-mesh): 2.5 min on 16 vCPUs (AMD EPYC).", "r²SCAN single point with band energies (12 atoms, 4×4×4 k-mesh, bands at 393 k-points): 8 s on 16 vCPUs (AMD EPYC).", "r²SCAN single point with band energies, 3 runs (12 atoms, 4×4×4 k-mesh): from 5 s (bands at 49 k-points) to 7 s (bands at 10 k-points) on 4 vCPUs (AMD EPYC), summing to 19 s.", "Together these used 43 vCPU-minutes."]}}